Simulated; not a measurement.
{"formula": "GeTa2O6", "space_group": "Cc", "property": "point defect", "of": {"defect": "W on Ta's site", "site": ["Ta", "4a", 0.3268, 0.2544, 0.0341]}, "method": {"name": "r²SCAN supercell at one k-point, searched from several starting structures in PBEsol, relaxed in VASP, given its energies by single points in our DFT code, corrected for its size, and set against HSE06's band edges", "program": "VASP 6.6.1 for the supercells' structures, with our DFT code for their energies, our DFT code for the band edges and the permittivity, and pydefect 0.10.1 for the correction", "known_error": "Twenty donors' levels were 0.15 eV from measured ones on average, but the seven deeper than 0.1 eV were 0.4 off and the worst 1.4; formation energies were 0.5 eV off for Schottky and Frenkel pairs, nearly all in halides, and a like calculation of neutral oxygen vacancies was 0.8 eV off. All those tests but the oxygen vacancies' had VASP's energies for the supercells, and not our DFT code's. The cells weren't relaxed again in our DFT code, which would usually change the energies only slightly. A capture's relaxation and emission peak are more sensitive to that."}, "notes": ["Charges from +1 to −1 were calculated, in a supercell of 72 atoms whose images lie 10.4 Å apart. There, at one mean-value k-point, away from Γ, VASP relaxed twelve defect structures with PBEsol, and then, with r²SCAN, the best at each charge that the defect held. A relaxation stops, often at its first step in the second functional, once it is predicted to gain under 4 meV more in the first or 8 meV in the second, and that gain is counted. One that runs out of steps may have up to 50 meV left. The size correction (after Kumagai and Oba) uses a static permittivity of 20 to 45 by axis. Of two sites it is on the one that is lowest at a charge of +1, by 0.06 eV in PBEsol. Its other charges were started only there, and on another site its levels may differ.", "Where W has a partly filled d or f shell, its levels are less sure, since r²SCAN misplaces such a shell.", "Each charge's spin was chosen at a k-point that splits degenerate levels, and in PBEsol unless another came close there, so a higher one may be the true one. Only the nearest neighbours are listed, so longer bonds may be left out. In such a compound of Ta, HSE06's gap may be too wide as well as too narrow, and the levels' depths err with it. The edges' error also passes into the formation energies of charged states, and of those with a shallow or localised carrier.", "Spin–orbit coupling is left out, though it is strong in the 5d shell of W, so any level or spin that involves that shell is less sure.", "The remaining notes are on the crystal's structure and ground state.", "The gap in r²SCAN is typically 20 to 30% too narrow, by our tests."], "caution": "Some of these results are doubtful; see the notes after them.", "structure": {"cell": {"a": 16.9, "b": 4.856, "c": 5.547, "beta": 90.03}, "sites": [["Ge", "4a", 0, 0.1912, 0], ["Ta", "4a", 0.1637, 0.2474, 0.3718], ["Ta", "4a", 0.3268, 0.2544, 0.0341], ["O", "4a", 0.0618, 0.0775, 0.2991], ["O", "4a", 0.1348, 0.4578, 0.6354], ["O", "4a", 0.2103, 0.0627, 0.0495], ["O", "4a", 0.2738, 0.436, 0.3448], ["O", "4a", 0.3502, 0.044, 0.7607], ["O", "4a", 0.4235, 0.4244, 0.0804]], "relaxed_in": "r²SCAN", "starting_structure": "a guess, made by putting other elements into another crystal's structure, and relaxing or resizing it with learned potentials"}, "values": {"host_band_gap_eV": 3.3, "stable_charges": [1, 0, -1], "transition_levels": [{"charges": "+1/0", "above_valence_band_eV": 2.25, "below_conduction_band_eV": 1.05}, {"charges": "0/-1", "above_valence_band_eV": 2.67, "below_conduction_band_eV": 0.63}], "formation_energy_with_fermi_level_at_valence_band_top_eV": {"+1": -1.21, "0": 1.04, "-1": 3.71}, "formation_energy_with_fermi_level_in_mid_gap_eV": 0.44, "growth_for_these_energies": {"favours_the_defect": "most", "chemical_potentials_from_elements_at_0_K_eV": {"W": -1.44, "Ta": -4.0}, "in_equilibrium_with": ["the phases into which the crystal would decompose, in its place", "elemental Ge", "solid GeO₂ from the Materials Project", "solid Ta₂O₅ (structure by analogy)", "solid Ta₁₂WO₃₃ (structure by analogy)"]}, "unpaired_electrons": {"+1": 0, "0": 1, "-1": 2}, "capture_of_a_carrier": {"charge_before": 0, "captures": "hole", "zero_phonon_line_eV": 2.25, "relaxation_energy_eV": 0.79, "mean_phonon_energy_meV": 88, "huang_rhys_factor": 9.0, "classical_barrier_to_nonradiative_capture_eV": 0.67, "emission_peak_if_radiative_eV": 1.46, "emission_width_at_300_K_eV": 0.64}}, "ground_state": {"method": "r²SCAN", "program": "our DFT code", "energy_above_hull_meV_per_atom": 18, "magnetic_order": "none"}, "notes_on_the_results": {"notes": ["Aligned by the mean electrostatic potential, HSE06's valence-band top lies 0.33 eV below r²SCAN's, and its conduction-band bottom 0.34 eV above r²SCAN's, whose gap is 2.63 eV with the supercell's settings. These values leave out spin–orbit coupling, which narrows the ground state's gap by 0.05 eV. Unless it is said below, a deep level stays put while those edges move, so its depth changes by that edge's shift.", "The formation energies and levels are from single points in our DFT code with r²SCAN, at the same k-point, on the structures that VASP relaxed: the perfect cell's and the defect's at charges of +1, 0 and −1. The elements' energies are our DFT code's too, as the chemical potentials are. The structures, the spins, the orbitals that decide which states count and the relaxation that follows a capture are VASP's. So are r²SCAN's own gap and band edges above, and the energy by which the perfect crystal traps a carrier, which therefore compares only roughly with the energies here.", "At a charge of +1, it has 6 O at 1.79 to 2.13 Å, where Ta had 6 O at 1.85 to 2.18 Å. At a charge of 0, with one unpaired electron and 71% of the atoms' spin on one W, it has 6 O at 1.79 to 2.13 Å, where Ta had 6 O at 1.85 to 2.18 Å. At a charge of −1, with two unpaired electrons and 69% of the atoms' spin on one W, it has 6 O at 1.88 to 2.13 Å, where Ta had 6 O at 1.85 to 2.18 Å.", "These energies put the crystal 18 meV per atom above its competing phases of other formulas, which is within the functional's error, so it is taken as level with them, which narrows the chemical potentials' range or fixes them.", "At a charge of 0 the defect can capture a hole from the valence-band top, which frees 2.25 eV. The atoms then move, by 1.7 amu^½ Å in mass-weighted distance, and give 0.79 eV to phonons, so the emission peaks at 1.46 eV. Of that relaxation, 0.32 eV is the correction for the cell's size, mostly for the ions' polarisation beyond it. The motion and its forces are only those within the cell. By the forces that set off that motion, the phonons' mean energy is 88 meV, and so the Huang–Rhys factor is 9.0. That makes the band 0.62 eV wide at half its height in the cold, and 0.64 eV at 300 K. The two states' parabolas cross 0.67 eV up, which is the classical barrier to capture without light. Any error in HSE06's gap passes into these energies. Stiff modes rule the phonons' mean energy, so the Huang–Rhys factor is a lower bound. This isn't the light of a transition within W's own d or f shells, which wasn't calculated. The hole is taken from its band's edge, though by this method it first traps itself in this crystal, by 0.78 eV, which would lower the zero-phonon line by as much. In our tests in GaN, this method's emission peaks were 0.15 to 0.9 eV too low.", "O₂ is taken as no richer than at 1000 K and 1 bar, and all else is at 0 K. With the Fermi level less than 1.21 eV above the valence-band top its energy is below zero, so it would form until it had pushed the Fermi level back."]}, "run_times": {"this_property": ["Our DFT code, r²SCAN single point (18 atoms, 36 k-points): 17 s on 4 vCPUs (Intel Xeon).", "Our DFT code, HSE06 single point with band energies (18 atoms, 36 k-points, bands at 3 k-points): 93 s on 16 vCPUs (Intel Xeon).", "Our DFT code, r²SCAN single point with band energies (18 atoms, 100 k-points, bands at 4 k-points): 64 s on 4 vCPUs (Intel Xeon).", "Our DFT code, r²SCAN DFPT Γ-point phonons, permittivity and Born charges with their ground state (18 atoms, 72 k-points, further k-points of its own for the field's response): 71 s on 16 vCPUs (AMD EPYC).", "pydefect, finite-size charge corrections, 14 runs: 2 to 3 s each on 4 vCPUs, summing to 30 s.", "Our DFT code, r²SCAN single point, 4 runs (72 atoms, 1 k-point): from 39 s to 1.9 min (spin-polarised) on 4 vCPUs (Intel Xeon), summing to 5.3 min.", "Its runs, timed or not, include those on the perfect crystal, and any on an element, but not those behind its hull of competing phases."]}}